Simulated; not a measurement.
{"what": "Modifying a surface, as before an etch: O replaced by S, on bare rutile GeO₂(110)", "coverage": "6 exchanges in the cell, which is 5.6 per nm², or 1 for each (1×1) cell of the unreconstructed face", "series": "The coverage changes, through 1, 2, 3, 4, 6 and 9 in the cell.", "method": "Plane-wave PAW DFT in our DFT code, with a smooth cutoff centred on 570 eV, a Γ-centred 2×2 mesh, a dipole correction, and Gaussian smearing of 0.02 eV, extrapolated to zero. Slabs and gases were relaxed in r²SCAN+rVV10. RPBE, rev-vdW-DF2 and HSE06 are single points on the r²SCAN+rVV10 structures and lattice, and of those only rev-vdW-DF2 has dispersion. The cell keeps the untreated lattice, so a modified layer can be strained. Energies have no zero-point, thermal or spin–orbit terms, and none is a barrier. Each slab's energy had a search for lower electronic states, spin-polarised ones included (a lighter one in HSE06). Each gas is the lowest of a few shapes, in each functional's own lowest spin, which needn't be the measured ground state.", "starting_surface": "Ge₄₈O₉₆, over 107.1 Å². The slab was cut from the bulk crystal, with 4 trilayers, of which the lowest 2 are held. Its back is bare and relaxed. Binding on this face changes with the number of layers. On the bare slab, split water is bound about 0.1 eV (7%) more weakly than with five or six.", "search": "Basin hopping with short anneals, on the learned potentials PET-MAD-XS and PET-MAD-S (1.6), which have no spin, tried 10,587 structures, with the added atoms on the surface, in its bonds and beneath it. From the lowest, 400 more were tried on another learned potential. The surface's own atoms could move, but none was added or lost beyond the exchange, which fixes only the net composition. A structure didn't count if a molecule had come off, if two like added atoms had bonded, if one lay among the held atoms, or if it stood over 6 Å above the starting top. DFT calculated 20 of them and relaxed 13, with PET-MAD-S choosing the optimiser's steps. The lowest in this cell needn't be the real surface's form, nor one that it can reach.", "known_errors": "This surface's values haven't been checked against measurements. On elemental metals, r²SCAN+rVV10 overbound 14 measured adatoms by a mean 12% of their bonds (0.41 eV), and RPBE erred by 5%. Against nine measured enthalpies of reactions among main-group gases, the bare electronic energies were off by a mean 2% (0.16 eV) in r²SCAN+rVV10, 8% in RPBE, 5% in rev-vdW-DF2 and 2% in HSE06. Against four of tungsten's fluorides, which also lack spin–orbit coupling, r²SCAN+rVV10 overbound by a mean 7% (0.9 eV). Removal energies haven't been checked against measurements, and aren't etch rates. They can jump by several eV between coverages, with how well the hole heals. Of about 1,600 whose remaining atoms another calculation also reached, a fifth were over 10% lower with the rest in its lowest known form. RPBE's removal energies can be far below the others'. In one test each on Si, TiN and HfO₂, relaxing the slabs in RPBE at its own volume raised them by 1, 5 and 19% (up to 0.65 eV), which closed under a fifth of that difference. A second search, twice as hard and from another seed, ended over 0.05 eV a cell above or below the first in 3 of 78 plain overlayers, and in 33 of 76 rebuilt layers. Those 33 differed by a median 3% of the mean reaction energy (0.04 eV), and four by over 10%. On the same structures and one k-point, VASP differed from our DFT code by a mean 0.7% in both 173 reaction energies (0.01 eV) and 100 removal energies (0.03 eV). Lower structures can still have been missed. A rebuilt layer's shift of levels depends on the structure that its search ended in, which all the methods share. In 76 such layers a second search moved it by a mean 22% (0.24 eV) in r²SCAN+rVV10, and by up to 2 eV, with a change of sign. It moved 78 plain overlayers' shifts by a mean 4%, and seven of those by 0.05 to 0.5 eV.", "lowest_structure_in_r²SCAN+rVV10": "Back bonds broken in the cell, besides those of the atoms that were exchanged: 2. Added atoms that lie beneath a neighbour: 0. Atoms other than H, N, O, S and halogens that lie over 1.2 Å from the starting places that they best match: 1 Ge (up to 5.0 Å; 1 lifted by over 1.5 Å, and at most 2.6). New bonds among the surface's own atoms: 1 Ge–O.", "reaction_energies_eV (negative is downhill)": [{"reaction": "O(surface) + H₂S(g) → S(surface) + H₂O(g)", "mean_from_the_starting_surface": {"r²SCAN+rVV10": 0.07, "RPBE": 0.01, "rev-vdW-DF2": -0.03, "HSE06": 0.0}, "methods_on_its_sign": "too near zero to tell", "mean_from_4_to_6_in_the_cell": {"r²SCAN+rVV10": -0.19, "RPBE": -0.03, "rev-vdW-DF2": -0.24, "HSE06": -0.18}}, {"reaction": "O(surface) + 1/2 S₂(g) → S(surface) + 1/2 O₂(g)", "mean_from_the_starting_surface": {"r²SCAN+rVV10": 1.74, "RPBE": 1.61, "rev-vdW-DF2": 1.63, "HSE06": 1.68}, "methods_on_its_sign": "they agree"}], "the_modified_layer": {"about": "All in r²SCAN+rVV10, as means over each group. For the surface's own atoms, two numbers are the values before and after the modification. Bonds are judged by distance. A back bond joins two of the starting surface's atoms, other than H and terminal groups, and counts as broken once it's 25% longer or another atom has gone into it. ICOHP (more negative for a stronger covalent bond, and not a bond energy) and the bond order ICOBI come from our DFT code's own, still provisional projection, and compare only between bonds of the same elements. Bader's charges are left out where their basins are in doubt. Löwdin's depend on the projection, and show only trends.", "added_atoms": [{"atoms": "5 S, bonded to 2 Ge", "height_over_those_Å": 1.34, "Bader_charge_e": -0.72, "Löwdin_charge_e": -0.24, "S–Ge": {"length_Å": 2.239, "range_Å": [2.14, 2.36], "ICOHP_eV": -6.15, "ICOBI": 0.87}}, {"atoms": "1 S, bonded to 1 Ge", "height_over_those_Å": 1.56, "Bader_charge_e": -0.63, "Löwdin_charge_e": -0.28, "S–Ge": {"length_Å": 2.01, "ICOHP_eV": -10.35, "ICOBI": 1.8}}], "lowest_and_highest_added_atom_over_the_starting_top_Å": [-0.27, 3.11], "mean_distance_to_the_nearest_like_added_atom_Å": {"S": 3.69}, "the_surface's_atoms": [{"atoms": "9 Ge, bonded to 1 S of the added atoms", "rise_Å": 0.0, "Bader_charge_e": [2.54, 2.32], "change_of_Löwdin_charge_e": -0.21, "back_bonds_an_atom": {"before": 5.4, "kept": 4.4, "lost_in_the_exchange": 1.0}, "kept_back_bonds": {"to": "O", "length_Å": [1.893, 1.889], "ICOHP_eV": [-5.7, -5.59], "ICOBI": [0.548, 0.531]}}, {"atoms": "1 lifted Ge, bonded to 2 S of the added atoms", "rise_Å": 2.62, "Bader_charge_e": [2.56, 1.46], "change_of_Löwdin_charge_e": -0.75, "back_bonds_an_atom": {"before": 6.0, "kept": 0.0, "broken": 2.0, "lost_in_the_exchange": 4.0, "new": {"O": 1.0}}}], "broken_back_bonds_in_the_cell": 2}, "levels_eV": {"about": "The edges are the highest filled and lowest empty levels on the mesh, from the vacuum over the top face. The whole slab's are often states of its untreated back, so the upper half's take only levels with a third or more of their weight above about the starting slab's middle, and can jump by 1 eV or more as a level crosses that share. They are a thin slab's, which may be surface states, and aren't the bulk's ionisation energy or electron affinity.", "edges": {"r²SCAN+rVV10": {"before": {"whole_slab": [-8.27, -5.98], "upper_half": [-8.28, -5.98]}, "after": {"whole_slab": [-7.02, -5.68], "upper_half": [-7.02, -5.05]}}, "HSE06": {"before": {"whole_slab": [-9.12, -5.65], "upper_half": [-9.13, -5.65]}, "after": {"whole_slab": [-7.51, -5.34], "upper_half": [-7.51, -4.71]}}}, "rise_of_the_vacuum_level_over_the_held_atoms'_potential": {"r²SCAN+rVV10": -0.18, "RPBE": -0.1, "rev-vdW-DF2": -0.26, "HSE06": -0.2}}, "other_structures": {"others_that_r²SCAN+rVV10_relaxed_to_within_0.01_to_0.2_eV_a_cell": 1, "some_with_other_sites_or_bonds (which needn't be the next lowest)": [{"r²SCAN+rVV10_energy_above_this_one_eV_a_cell": 1.52, "added_atoms": "4 S bonded to 2 Ge; 2 S bonded to 3 Ge. Broken bonds of the surface's own: 0."}]}, "structure": {"about": "Relaxed in r²SCAN+rVV10, in Cartesian Å, and without its 102 deepest atoms.", "cell": [[10.619, 0.0, 0.0], [3.333, 10.083, 0.0], [0.0, 0.0, 31.0]], "added": ["S 2.98 1.81 17.03", "S 11.16 4.12 15.11", "S 3.35 10.08 14.50", "S 9.10 6.58 14.40", "S 6.92 2.68 13.67", "S 4.75 5.73 13.66"], "others": ["Ge 1.93 2.54 15.48", "O 11.60 8.40 13.94", "O 2.43 1.81 13.83", "Ge 10.50 7.55 12.86", "O 9.29 9.18 12.79", "Ge 12.73 9.21 12.79", "O 5.66 9.37 12.79", "Ge 1.12 0.81 12.78", "Ge 11.15 4.18 12.74", "O 11.66 5.99 12.74", "O 4.55 0.97 12.73", "O 2.42 4.04 12.64", "O 10.64 2.36 12.64", "O 7.03 7.50 12.64", "O 9.29 4.30 12.62", "Ge 6.47 0.84 12.53", "O 3.27 7.72 12.53", "Ge 5.16 7.60 12.52", "Ge 2.85 5.89 12.52", "Ge 8.18 5.88 12.51", "Ge 8.82 2.50 12.51", "O 8.34 0.67 12.50", "Ge 7.48 9.26 12.44", "Ge 3.44 2.49 12.40", "O 7.00 5.08 11.51", "O 3.36 10.05 11.51", "O 4.67 3.29 11.48", "O 11.58 8.38 11.48", "O 9.37 6.78 11.47", "O 2.26 1.57 11.42", "O 11.14 4.20 10.74", "O 2.87 5.85 10.70", "O 6.43 0.88 10.70", "O 5.17 7.54 10.69", "O 8.76 2.54 10.69", "O 7.48 9.27 10.65"]}, "run_times": ["r²SCAN+rVV10 relaxation of the starting surface in our DFT code, with other functionals' single points (144 atoms): 1,311 s on 16 vCPUs (Intel Xeon).", "r²SCAN+rVV10 relaxations of a gas in our DFT code, with other functionals' single points, 4 runs (2 to 3 atoms): 143 to 800 s each on 8 vCPUs (AMD EPYC).", "relaxations with the treatment undone, on the learned potential PET-MAD-S (1.6): 176 s on 16 vCPUs (Intel Xeon Platinum 8124M).", "HSE06 single points in our DFT code, from r²SCAN+rVV10's states, 2 runs (144 atoms): 45 to 51 s each on one H100.", "basin hopping on the learned potentials PET-MAD-XS and PET-MAD-S (1.6), 2 runs (144 atoms): 2,717 to 3,227 s each on 16 vCPUs (AMD EPYC).", "random changes to structures, with no calculation, 2 runs: 8 to 12 s each on 4 vCPUs (AMD EPYC).", "relaxations with a learned potential, and not DFT, 2 runs (144 atoms): 11 s each on one shared H100.", "r²SCAN+rVV10 relaxations of a coverage's candidates in our DFT code, with other functionals' single points (144 atoms): 5,711 s on 16 vCPUs (Intel Xeon 6975P-C)."]}